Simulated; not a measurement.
{"formula": "C18H12", "space_group": "C2/c", "property": "electric field gradients and quadrupole couplings", "method": {"name": "r²SCAN+rVV10", "program": "dft", "known_error": "In our tests on 74 crystals, 83 quadrupole couplings of various elements lay typically 10% from the measured ones, and within 25% four times in five, though small ones can be far off."}, "notes": ["The gradients are for atoms at rest. Vzz is the tensor's principal value of largest size. A coupling is the size of eQVzz/h, for the isotope's tabulated quadrupole moment Q (Stone, IAEA, INDC(NDS)-0833, 2021). A site's number counts its element's sites in the structure's order.", "Our tests had no ²H. Where water or a CH₃, NH₃ or NH₄ group turns, a measured coupling is an average, and can be far smaller.", "The remaining notes are on the crystal's structure and ground state.", "In a crystal of molecules, the gap in r²SCAN+rVV10 was typically 35 to 45% narrower than by G₀W₀ in our tests."], "structure": {"cell": {"a": 22.443, "b": 6.071, "c": 8.125, "beta": 97.29}, "sites": [["C", "8f", 0.0502, 0.1893, 0.0891], ["C", "8f", 0.0769, 0.3573, 0.0118], ["C", "8f", 0.0846, 0.0078, 0.1518], ["C", "8f", 0.1386, 0.3494, 0.9941], ["C", "8f", 0.145, -0.0038, 0.136], ["C", "8f", 0.1661, 0.4772, 0.4144], ["C", "8f", 0.1738, 0.1656, 0.0569], ["C", "8f", 0.2258, 0.4822, 0.399], ["C", "8f", 0.237, 0.1611, 0.0391], ["H", "8f", 0.0026, 0.1945, 0.101], ["H", "8f", 0.0511, 0.4989, 0.9619], ["H", "8f", 0.0638, 0.1245, 0.7138], ["H", "8f", 0.1388, 0.3387, 0.3662], ["H", "8f", 0.17, 0.1464, 0.6858], ["H", "8f", 0.2451, 0.346, 0.3382]], "relaxed_in": "r²SCAN+rVV10", "starting_structure": "a measured one from the Crystallography Open Database"}, "values": {"sites": {"C1": {"Vzz_1e21_V_per_m2": 2.97, "asymmetry": 0.18}, "C2": {"Vzz_1e21_V_per_m2": 2.73, "asymmetry": 0.33}, "C3": {"Vzz_1e21_V_per_m2": 2.94, "asymmetry": 0.14}, "C4": {"Vzz_1e21_V_per_m2": 2.91, "asymmetry": 0.08}, "C5": {"Vzz_1e21_V_per_m2": 2.98, "asymmetry": 0.18}, "C6": {"Vzz_1e21_V_per_m2": 2.99, "asymmetry": 0.29}, "C7": {"Vzz_1e21_V_per_m2": 2.59, "asymmetry": 0.18}, "C8": {"Vzz_1e21_V_per_m2": 2.95, "asymmetry": 0.29}, "C9": {"Vzz_1e21_V_per_m2": 2.57, "asymmetry": 0.16}, "H1": {"Vzz_1e21_V_per_m2": 2.88, "asymmetry": 0.07, "Vzz_axis": "towards a neighbouring C", "isotope": "2H", "quadrupole_coupling_size_MHz": 0.199, "highest_NQR_line_MHz": 0.153}, "H2": {"Vzz_1e21_V_per_m2": 2.9, "asymmetry": 0.07, "Vzz_axis": "towards a neighbouring C", "isotope": "2H", "quadrupole_coupling_size_MHz": 0.2, "highest_NQR_line_MHz": 0.154}, "H3": {"Vzz_1e21_V_per_m2": 2.87, "asymmetry": 0.06, "Vzz_axis": "towards a neighbouring C", "isotope": "2H", "quadrupole_coupling_size_MHz": 0.198, "highest_NQR_line_MHz": 0.152}, "H4": {"Vzz_1e21_V_per_m2": 2.83, "asymmetry": 0.07, "Vzz_axis": "towards a neighbouring C", "isotope": "2H", "quadrupole_coupling_size_MHz": 0.196, "highest_NQR_line_MHz": 0.15}, "H5": {"Vzz_1e21_V_per_m2": 2.88, "asymmetry": 0.07, "Vzz_axis": "towards a neighbouring C", "isotope": "2H", "quadrupole_coupling_size_MHz": 0.199, "highest_NQR_line_MHz": 0.153}, "H6": {"Vzz_1e21_V_per_m2": 2.91, "asymmetry": 0.08, "Vzz_axis": "towards a neighbouring C", "isotope": "2H", "quadrupole_coupling_size_MHz": 0.201, "highest_NQR_line_MHz": 0.155}}}, "ground_state": {"method": "r²SCAN+rVV10", "program": "dft", "energy_above_hull_meV_per_atom": 136, "magnetic_order": "none"}, "run_times": {"this_property": ["r²SCAN+rVV10 single point with electric field gradients (60 atoms, 80 k-points): 9 s on 16 vCPUs (AMD EPYC)."]}}